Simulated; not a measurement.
{"formula": "Y6GaAl2", "space_group": "Immm", "property": "surface energy and work function", "of": {"face": "(0 1 1)", "termination": "half a plane of Ga, with YAl at 0.85 Å beneath it as cut"}, "method": {"name": "r²SCAN on a slab", "program": "dft", "known_error": "In our r²SCAN tests, work functions were 0.2 eV too low on average and up to 0.7 (37 faces of 16 crystals), and five elements' mean surface energies within 21% of measurement; compounds' are untested."}, "notes": ["The surface stress is rough: in our test on one face of a metal, it went from 0.8 to 1.9 N/m with the mesh and the thickness.", "The cut leaves half of one plane on each side, and a face that ends in a whole plane can have very different values.", "The cut breaks 17.3 Y–Y (3.53 to 3.80 Å), 8.6 Y–Ga (3.25 to 3.89 Å), 5.8 Y–Al (3.14 Å) and 1.4 Al–Al (2.56 Å) bonds per nm², for the two new faces together.", "The slab is bare and stoichiometric. A learned potential (PET-OMat) chose its cut and starting positions, from which r²SCAN relaxed it. A reconstruction may have been missed, and no other thickness was tried."], "values": {"surface_energy_J_per_m2": 1.09, "work_function_eV": 3.7, "tensile_surface_stress_averaged_over_directions_N_per_m": 0.9, "outer_atoms_move_out_from_slab_middle_A": {"Ga": -0.7}}, "structure": {"cell": {"a": 9.679, "b": 9.836, "c": 10.455}, "sites": [["Y", "8l", 0, 0.2917, 0.3239], ["Y", "8m", 0.1951, 0, 0.2469], ["Y", "8n", 0.1762, 0.2654, 0], ["Ga", "2a", 0, 0, 0], ["Ga", "2c", 0.5, 0.5, 0], ["Al", "4e", 0.357, 0, 0], ["Al", "4j", 0.5, 0, 0.3778]], "relaxed_in": "r²SCAN", "starting_structure": "a calculated one from the Alexandria database", "slab": {"atoms": 72, "thickness_A": 14.3, "surface_cell": {"a": 8.66, "b": 16.2, "gamma": 97.7}}}, "ground_state": {"method": "r²SCAN", "program": "dft", "energy_above_hull_meV_per_atom": 43, "magnetic_order": "none"}, "notes_on_the_results": {"notes": ["Another cut of this face gives 1.1 J/m², as the mean of its two sides."]}, "run_times": {"this_property": ["The learned potential PET-OMat, first guess at the structure, which DFT may not use (18 atoms): 13 s on 4 vCPUs (AMD EPYC).", "The learned potential PET-OMat, screening and relaxations of candidate slabs, 3 runs (at most 112 atoms): from 72 s (1 face) to 6.2 min (13 faces) on 16 vCPUs, summing to 9.2 min.", "r²SCAN relaxation in a fixed cell, 6 runs (cell with vacuum): from 43 s (36 atoms, 25 k-points, 5 steps) to 2.3 min (72 atoms, 15 k-points, 6 steps) on 16 vCPUs, summing to 8.6 min.", "r²SCAN single point, 12 runs: from 35 s (36 atoms, 49 k-points, cell with vacuum) to 4.2 min (72 atoms, 28 k-points, cell with vacuum) on 16 vCPUs, summing to 21 min.", "Together these used 10 vCPU-hours.", "These runs were for 6 cuts of its faces together."]}}